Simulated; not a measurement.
{"material": "amorphous Sn₄₈Zn₃₇Ge₁₅ oxide", "family": "amorphous oxide semiconductors", "design": {"base": "Sn", "second": "Ge", "second_percent": 15, "third": "Zn", "third_percent": 37, "fourth": null, "fourth_percent": 0}, "nominal_atomic_percent": {"Ge": 5.7, "O": 61.98, "Sn": 18.25, "Zn": 14.07}, "method": "One cell of this glass, which learned potentials quenched from the melt and DFT then relaxed. One cell's values scatter about the glass's. Springs kept the hot anions from pairing. So fast a quench leaves more disorder than a real glass has, and the composition may really crystallise or unmix. VASP then calculated the cells in r²SCAN+rVV10 at one k-point, without spin. A learned potential proposes how the ions follow a strain or a field, and directions in which it slides are pinned. That can leave one cell's modulus a fifth too high. The moduli are Voigt's averages, an upper bound. Neighbours are counted within 1.32 times the cation's usual distance to its three nearest anions, and their means are over the cations. The mean bond length averages each kind of bond's median. The formation energy is from the elements' crystals and molecules, with no correction. The electrons' responses are plain r²SCAN's. The spectrum is of independent electrons on a finer mesh, with the empty bands raised by HSE06's shift. Tauc's line is fitted where α is 30,000 to 200,000 per cm, and no gap is given where it ends well below the cells' lowest transitions. The index is at 633 nm, from ε∞ in a finite field, with that spectrum's dispersion.", "check_against_measurements": {"summary": "Against measurements on dense films and bulk glasses of oxides and oxynitrides, this method's mean error, and its root-mean-square error in a change, were: density 1% low and 5% (45 cases); Young's modulus 18% low and 21% (29 cases); index 1% high and 3% (34 cases); dielectric constant κ 3% low and 37% (76 cases); Tauc gap 13% low and 23% (31 cases, and 1 with no value). Over amorphous materials of all sorts, they were 1% high and 2% for 50 bond lengths, and 1% high and 13% for 53 coordination numbers. No formation energy or thermal conductivity was compared.", "properties": {"density": {"bar": "met", "least_change_taken_as_resolved": "12%"}, "Young's modulus": {"bar": "missed, with an error in a change of 21% (23% among films), against a bar of 11% and 64% for predicting no change", "least_change_taken_as_resolved": "26%"}, "refractive index": {"bar": "missed, with an error in a change of 4.1% among films, against a bar of 3.5% and 19% for predicting no change", "least_change_taken_as_resolved": "7%"}, "dielectric constant κ": {"bar": "missed, with an error in a change of 37% (45% among films), against a bar of 15% and 90% for predicting no change", "least_change_taken_as_resolved": "57%"}, "mean bond length": {"bar": "missed, with an error in a change of 2.7% among films, against a bar of 2% and 22% for predicting no change", "least_change_taken_as_resolved": "4%"}, "mean coordination number": {"bar": "missed, with an error in a change of 13% (15% among films), against a bar of 10% and 69% for predicting no change", "least_change_taken_as_resolved": "17%"}}}, "atoms_in_the_cell": {"Ge": 6, "O": 62, "Sn": 18, "Zn": 14}, "density_g_per_cm3": 6.017, "youngs_modulus_gpa": 93.909, "mean_coordination": 5.079, "mean_bond_length_angstrom": 2.002, "formation_energy_ev_per_atom": -1.71, "bulk_modulus_gpa": 92.434, "shear_modulus_gpa": 35.286, "failures": [], "structure_from_the_learned_potential": {"cubic_cell_side_angstrom": 10.753, "positions_angstrom": {"Ge": [[3.651, 5.007, 1.001], [6.436, 5.652, 8.459], [8.121, 1.804, 2.346], [10.34, 9.11, 10.687], [5.374, 3.106, 5.924], [0.689, 1.943, 7.516]], "O": [[3.421, 0.32, 4.228], [8.041, 5.558, 7.72], [3.502, 8.108, 3.796], [0.913, 8.53, 9.6], [10.633, 10.727, 10.117], [6.305, 7.119, 4.761], [1.53, 8.581, 6.557], [6.386, 9.119, 0.634], [8.859, 10.666, 6.592], [3.328, 5.639, 2.612], [0.654, 7.346, 3.958], [0.051, 4.717, 2.402], [10.605, 5.042, 5.956], [2.673, 6.02, 5.563], [7.112, 8.509, 7.173], [1.586, 0.947, 1.953], [3.391, 8.357, 8.829], [9.871, 2.448, 8.273], [1.735, 2.76, 8.677], [5.048, 4.035, 1.498], [5.176, 6.348, 7.401], [8.777, 8.516, 4.732], [9.292, 2.827, 5.622], [5.053, 4.652, 5.103], [0.544, 0.192, 7.532], [7.828, 0.41, 9.7], [6.301, 0.163, 5.902], [4.548, 8.562, 6.134], [10.044, 7.475, 7.098], [8.47, 5.458, 4.449], [1.323, 2.458, 5.994], [5.595, 10.21, 8.737], [5.912, 6.971, 1.976], [6.958, 2.883, 6.68], [6.608, 1.692, 1.432], [2.644, 3.014, 3.324], [1.575, 5.953, 8.468], [4.003, 6.09, 10.462], [4.276, 2.393, 7.052], [0.081, 2.341, 3.477], [8.233, 3.089, 10.512], [8.931, 8.185, 10.104], [5.974, 9.665, 3.511], [3.034, 8.522, 1.232], [4.593, 10.724, 1.488], [2.45, 3.846, 0.419], [8.435, 3.532, 2.544], [9.295, 0.9, 1.436], [5.741, 4.211, 9.033], [10.683, 3.018, 0.294], [6.404, 7.175, 9.417], [5.539, 2.364, 4.292], [5.137, 1.935, 10.053], [0.837, 10.367, 4.484], [1.324, 6.495, 0.815], [2.841, 0.314, 9.728], [10.567, 9.002, 1.67], [7.37, 5.287, 0.271], [3.136, 10.631, 6.897], [8.058, 0.837, 3.781], [10.085, 5.352, 9.955], [8.7, 6.685, 1.893]], "Sn": [[7.928, 1.393, 5.67], [5.264, 8.33, 8.087], [1.228, 2.999, 1.837], [6.301, 3.437, 0.038], [4.514, 6.578, 5.445], [9.459, 1.561, 10.178], [2.826, 9.456, 5.248], [2.008, 7.188, 2.562], [9.278, 4.677, 0.896], [1.768, 1.485, 4.345], [6.859, 9.052, 5.203], [7.322, 7.32, 0.496], [9.951, 4.11, 4.214], [2.337, 7.083, 9.977], [4.888, 8.718, 2.123], [2.004, 9.883, 8.378], [1.064, 6.529, 6.547], [5.997, 0.229, 10.673]], "Zn": [[4.396, 3.775, 3.406], [3.491, 2.129, 9.051], [10.715, 0.012, 2.541], [5.183, 0.711, 3.384], [10.348, 9.553, 5.946], [7.165, 6.151, 3.27], [7.834, 10.08, 8.124], [9.729, 7.78, 3.135], [0.946, 4.29, 9.576], [8.75, 6.679, 5.888], [9.548, 6.729, 8.791], [4.901, 0.552, 7.191], [2.734, 10.661, 0.833], [8.876, 3.862, 7.231]]}}, "structure_relaxed_by_dft": {"cubic_cell_side_angstrom": 10.732, "positions_angstrom": {"Ge": [[3.645, 5.002, 1.001], [6.41, 5.641, 8.446], [8.112, 1.793, 2.352], [10.323, 9.091, 10.675], [5.37, 3.105, 5.919], [0.683, 1.937, 7.491]], "O": [[3.432, 0.33, 4.221], [8.017, 5.561, 7.696], [3.484, 8.101, 3.776], [0.91, 8.5, 9.585], [10.625, 10.703, 10.083], [6.296, 7.112, 4.749], [1.551, 8.547, 6.552], [6.378, 9.101, 0.645], [8.848, 10.656, 6.596], [3.324, 5.638, 2.619], [0.642, 7.319, 3.972], [0.066, 4.726, 2.405], [10.61, 4.996, 5.97], [2.667, 6.001, 5.541], [7.108, 8.481, 7.144], [1.573, 0.946, 1.957], [3.392, 8.344, 8.809], [9.842, 2.439, 8.254], [1.726, 2.759, 8.654], [5.056, 4.04, 1.503], [5.15, 6.339, 7.383], [8.751, 8.523, 4.715], [9.264, 2.826, 5.603], [5.069, 4.654, 5.089], [0.538, 0.179, 7.503], [7.818, 0.399, 9.695], [6.289, 0.165, 5.893], [4.548, 8.556, 6.108], [10.018, 7.483, 7.065], [8.459, 5.463, 4.454], [1.331, 2.451, 5.972], [5.578, 10.192, 8.727], [5.886, 6.946, 1.97], [6.945, 2.869, 6.699], [6.586, 1.672, 1.451], [2.65, 3.019, 3.317], [1.583, 5.943, 8.441], [4.011, 6.075, 10.428], [4.256, 2.403, 7.047], [0.077, 2.342, 3.475], [8.216, 3.078, 10.502], [8.904, 8.178, 10.091], [5.954, 9.653, 3.489], [3.01, 8.489, 1.203], [4.565, 10.697, 1.474], [2.464, 3.815, 0.417], [8.426, 3.532, 2.541], [9.282, 0.883, 1.428], [5.722, 4.189, 9.01], [10.661, 3.013, 0.3], [6.383, 7.171, 9.399], [5.559, 2.357, 4.287], [5.127, 1.93, 10.037], [0.844, 10.336, 4.482], [1.343, 6.432, 0.808], [2.83, 0.314, 9.704], [10.58, 8.96, 1.679], [7.357, 5.28, 0.244], [3.13, 10.618, 6.882], [8.084, 0.822, 3.789], [10.066, 5.352, 9.929], [8.685, 6.67, 1.877]], "Sn": [[7.913, 1.392, 5.669], [5.258, 8.322, 8.062], [1.227, 2.999, 1.836], [6.289, 3.43, 0.038], [4.503, 6.568, 5.428], [9.447, 1.556, 10.155], [2.822, 9.445, 5.237], [1.981, 7.169, 2.559], [9.27, 4.674, 0.893], [1.773, 1.481, 4.324], [6.835, 9.05, 5.179], [7.299, 7.305, 0.496], [9.938, 4.118, 4.218], [2.341, 7.069, 9.954], [4.862, 8.697, 2.115], [1.999, 9.858, 8.359], [1.053, 6.514, 6.522], [5.984, 0.223, 10.651]], "Zn": [[4.407, 3.777, 3.396], [3.484, 2.139, 9.039], [10.678, 10.731, 2.571], [5.175, 0.73, 3.336], [10.321, 9.522, 5.954], [7.141, 6.123, 3.263], [7.837, 10.039, 8.123], [9.688, 7.752, 3.15], [0.946, 4.288, 9.545], [8.641, 6.711, 5.907], [9.53, 6.735, 8.763], [4.893, 0.565, 7.178], [2.707, 10.644, 0.828], [8.864, 3.871, 7.218]]}}, "run_times": ["melt and quench on the learned potential PET-MAD-S 1.6 (with VASP's single points, to correct its pressure), 6 runs (97 to 100 atoms): 2,193 to 4,653 s each on 16 vCPUs (AMD EPYC, Intel Xeon).", "r²SCAN+rVV10 relaxation in VASP, 6 runs (97 to 100 atoms): 713 to 1,717 s each on 16 vCPUs (AMD EPYC, Intel Xeon).", "r²SCAN response to a field in VASP, 4 runs (100 atoms): 2,722 to 4,908 s each on 16 vCPUs (AMD EPYC).", "r²SCAN+rVV10 force constants in VASP, 4 runs (100 atoms): 1,253 to 2,434 s each on 16 vCPUs (AMD EPYC, Intel Xeon).", "r²SCAN+rVV10 elastic constants in VASP, 6 runs (97 to 100 atoms): 2,136 to 2,547 s each on 16 vCPUs (AMD EPYC).", "HSE06 levels in VASP, 4 runs (100 atoms): 244 to 456 s each on 16 vCPUs (AMD EPYC).", "r²SCAN optical spectrum in VASP, 4 runs (100 atoms): 1,299 to 2,401 s each on 16 vCPUs (AMD EPYC)."]}